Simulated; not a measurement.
{"formula": "MgCuAuGa", "space_group": "F-43m", "property": "plasma frequency and Fermi velocity", "method": {"name": "r²SCAN", "program": "The DFT code and BoltzTraP2 26.3.1", "known_error": "In our tests on 28 metals, its plasma frequencies missed the measured ones by 13% in the median and were mostly too high, most of all in the magnets Fe and FeSn, at 1.7 and 2.6 times the measured."}, "notes": ["BoltzTraP2 interpolated the bands from 120 irreducible k-points. The sums over the Fermi surface are at 300 K, without spin–orbit coupling. The plasma frequency is Drude's, unscreened. All electrons are taken to have one mean free path λ, which isn't calculated. Correlations that make electrons heavier are left out."], "values": {"plasma_frequency_eV": 8.03, "rms_fermi_velocity_1e5_m_per_s": 13.6, "resistivity_times_mean_free_path_1e-16_ohm_m2": 10.6}, "structure": {"cell": {"a": 6.269}, "sites": [["Mg", "4a", 0, 0, 0], ["Cu", "4c", 0.25, 0.25, 0.25], ["Au", "4d", 0.75, 0.75, 0.75], ["Ga", "4b", 0.5, 0.5, 0.5]], "relaxed_in": "r²SCAN", "starting_structure": "a calculated one from the Open Quantum Materials Database"}, "ground_state": {"method": "r²SCAN", "program": "dft", "energy_above_hull_meV_per_atom": 117, "magnetic_order": "none"}, "notes_on_the_results": {"notes": ["On their own k-mesh, these sums have 0.20 states per eV and atom at the Fermi level."]}, "run_times": {"this_property": ["r²SCAN single point with band energies, 3 runs (4 atoms, 9×9×9 k-mesh): from 6 s (bands at 56 k-points) to 19 s (bands at 320 k-points) on 4 vCPUs (AMD EPYC), summing to 33 s.", "BoltzTraP2, band interpolation and Boltzmann transport, 2 runs (4 atoms, 4 bands): 9 s (56 irreducible k-points) and 9 s (120 irreducible k-points) on 4 vCPUs (Intel Xeon).", "Together these used 3.4 vCPU-minutes."]}}